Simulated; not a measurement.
{"formula": "Sr3GaRhO6", "space_group": "R-3c", "property": "band gap", "method": {"name": "HSE06, without phonons or spin–orbit coupling, but for the values that name the coupling", "program": "dft"}, "notes": ["If this gap lies between the filled and the empty d levels of Rh, excitations within that shell can absorb light far below it.", "Coordinates of k are in the reciprocal axes of the conventional cell."], "structure": {"cell": {"a": 9.548, "c": 11.073}, "sites": [["Sr", "18e", 0.3707, 0, 0.25], ["Ga", "6a", 0, 0, 0.25], ["Rh", "6b", 0, 0, 0], ["O", "36f", 0.0196, 0.1681, 0.3765]], "relaxed_in": "r²SCAN", "starting_structure": "a guess, made by putting other elements into another crystal's structure, and relaxing or resizing it with learned potentials"}, "values": {"band_gap_eV": 3.92, "gap_type": "indirect", "valence_top_at": "zone-boundary point k = (0.5, 0.5, 0)", "conduction_bottom_at": "Γ", "least_direct_gap_eV": 4.0, "least_direct_gap_at": "Γ", "band_gap_with_spin_orbit_eV": 3.89}, "ground_state": {"method": "r²SCAN", "program": "dft", "energy_above_hull_meV_per_atom": 0, "band_gap_eV": 2.73, "magnetic_order": "none"}, "notes_on_the_results": {"notes": ["The gap with spin–orbit coupling is HSE06's, less the 0.03 eV that the coupling takes from the gap in r²SCAN on this structure."], "on_the_method": {"known_error": "In our tests on 13 compounds of Ru, Rh or Os without moments, to which it gave under 2.3 eV, HSE06's gap was always wider than the measured one, by 0.35 eV on average."}}, "run_times": {"this_property": ["HSE06 single point with band energies (22 atoms, 32 k-points, bands at 1 k-point): 32 s on 16 vCPUs (AMD EPYC).", "r²SCAN+SOC single point with band energies (22 atoms, 32 k-points, with a search for the band edges over many further k-points): 14 s on 16 vCPUs (AMD EPYC).", "Together these used 12 vCPU-minutes.", "Of these, the runs added for a study of the band edges with spin–orbit coupling (methods run: r²SCAN+SOC) used 3.7 vCPU-minutes.", "A calculation may also rest on runs that weren't added for it."]}}